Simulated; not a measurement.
{"formula": "Tb2Sn2O7", "space_group": "Fd-3m", "property": "lattice thermal conductivity", "of": {"temperature_K": 600}, "method": {"name": "the phonons' Boltzmann equation with three-phonon, four-phonon and isotope scattering, and wave-like tunnelling between branches, on forces from r²SCAN", "program": "Our DFT code, phono3py 4.13 and FourPhonon 1.3, with our own scripts for the force constants", "known_error": "In our test of r²SCAN near 300 K on 7 crystals with such strongly damped phonons, it was typically a factor of 1.4 from the measured value, and mostly too low."}, "notes": ["The crystal is taken as perfectly ordered, and any mixing of its elements on one kind of site, as in a solid solution, would usually lower the conductivity, and greatly if their masses differ widely.", "The conductivity is a mean over directions, for the perfect lattice as it is at 0 K, whether or not that survives to this temperature.", "The force constants were fitted to the forces in 32 randomly displaced supercells, with Born charges found by perturbation theory in our DFT code with r²SCAN.", "The strongest bonds set the cubic forces' share, which says little of a loosely held atom.", "The carriers' medians are weighted by the heat that each mode carries, and that of the free path needn't be the product of the other two. These medians follow whichever modes still carry the heat, so more scattering can raise them.", "Branches are counted from the lowest at each wavevector.", "The phonons' mesh has 343 wavevectors, and a listed mode's share of the heat is that of all its equivalent wavevectors together. The modes nearest Γ also stand for the longer waves that the mesh misses, so their shares, and those of the lowest frequencies, depend on the mesh. The four-phonon rates are sampled at random, so the lifetime and share of a mode that is scattered mostly that way can be far off.", "Tunnelling between branches is in the conductivity, and is left out of the shares of the heat and of the medians.", "The 4f levels of Tb, which scatter phonons and hold heat in a real crystal, are left out.", "Wavevectors q are in the reciprocal axes of the conventional cell.", "Our tests of these vibrations against measurement had no crystal with a partly filled 4f shell in the core.", "The values leave out spin–orbit coupling.", "The remaining notes are on the crystal's structure and ground state.", "Tb is calculated as trivalent, with its 4f electrons held in the core, so their moment and levels are left out. Its PAW file is pslibrary's, regenerated with an added f projector that was set by agreement with VASP.", "Tb's filled 4f level can really lie above the anions' bands, and narrow the gap greatly.", "The gap in r²SCAN is usually too narrow, unless a real 4f level lies inside it.", "The ground state's values with spin–orbit coupling are our DFT code's without it, plus the changes that VASP finds in r²SCAN, since our DFT code can't add it with our PAW files that hold 4f electrons in the core."], "caution": "Some of these results are doubtful; see the notes after them.", "values": {"conductivity_W_per_m_K": 2.1, "isotopically_pure_conductivity_W_per_m_K": 2.1, "conductivity_in_100_nm_grains_W_per_m_K": 1.7, "frequency_below_which_heat_is_carried_in_100_nm_grains_cm-1": {"50%": 54, "90%": 352}, "percent_of_heat_by_the_lowest_three_branches_in_100_nm_grains": 58, "lattice_thermal_diffusivity_mm2_per_s": 0.7, "isochoric_heat_capacity_MJ_per_m3_K": 3.0, "heat_carriers": {"median_free_path_nm": 21, "median_speed_km_per_s": 3.3, "median_lifetime_ps": 5.6, "percent_of_heat_capacity_that_carries_half_the_heat": 0.26}, "frequency_below_which_heat_is_carried_cm-1": {"50%": 49, "90%": 253}, "percent_of_heat_by_frequency_cm-1": {"0 to 100": 75, "100 to 200": 11, "200 to 300": 6, "300 to 400": 2, "400 to 500": 1, "500 to 600": 1, "over 600": 4}, "percent_of_heat_by_branch": {"1": 25, "2": 28, "3": 15, "4": 0, "5": 1, "6": 5, "7 to 66": 25}, "modes_that_carry_the_most_heat": [{"branch": 2, "at": "q = (1/7, 1/7, 1/7)", "equivalent_wavevectors": 8, "frequency_cm-1": 28, "speed_km_per_s": 3.4, "lifetime_ps": 28, "percent_of_heat": 14.0}, {"branch": 1, "at": "q = (1/7, 1/7, 1/7)", "equivalent_wavevectors": 8, "frequency_cm-1": 28, "speed_km_per_s": 3.4, "lifetime_ps": 28, "percent_of_heat": 14.0}, {"branch": 3, "at": "q = (1/7, 1/7, 1/7)", "equivalent_wavevectors": 8, "frequency_cm-1": 50, "speed_km_per_s": 6.1, "lifetime_ps": 5.9, "percent_of_heat": 9.4}, {"branch": 2, "at": "q = (2/7, 2/7, 0)", "equivalent_wavevectors": 12, "frequency_cm-1": 45, "speed_km_per_s": 2.9, "lifetime_ps": 10, "percent_of_heat": 4.2}, {"branch": 3, "at": "q = (2/7, 0, 0)", "equivalent_wavevectors": 6, "frequency_cm-1": 58, "speed_km_per_s": 6.0, "lifetime_ps": 3.6, "percent_of_heat": 3.9}, {"branch": 2, "at": "q = (3/7, 1/7, 1/7)", "equivalent_wavevectors": 24, "frequency_cm-1": 52, "speed_km_per_s": 2.9, "lifetime_ps": 5.1, "percent_of_heat": 3.8}, {"branch": 1, "at": "q = (2/7, 0, 0)", "equivalent_wavevectors": 6, "frequency_cm-1": 32, "speed_km_per_s": 3.3, "lifetime_ps": 11, "percent_of_heat": 3.7}, {"branch": 2, "at": "q = (2/7, 0, 0)", "equivalent_wavevectors": 6, "frequency_cm-1": 32, "speed_km_per_s": 3.3, "lifetime_ps": 11, "percent_of_heat": 3.7}], "heat_capacity_weighted_anharmonic_linewidth_percent_of_frequency": 7.6, "cubic_forces_at_classical_thermal_displacements_percent_of_harmonic": 19, "four_phonon_percent_of_heat_carrying_phonons_scattering": 21, "tunnelling_percent_of_conductivity": 31}, "structure": {"origin_choice": 2, "cell": {"a": 10.417}, "sites": [["Tb", "16c", 0, 0, 0], ["Sn", "16d", 0.5, 0.5, 0.5], ["O", "8a", 0.125, 0.125, 0.125], ["O", "48f", 0.4128, 0.125, 0.125]], "relaxed_in": "r²SCAN", "starting_structure": "a calculated one from the Materials Project"}, "ground_state": {"method": "r²SCAN", "program": "our DFT code", "energy_above_hull_meV_per_atom": 0, "magnetic_order_without_4f_moments": "none"}, "notes_on_the_results": {"notes": ["The conductivity would be 26% higher without four-phonon scattering, and unchanged in the relaxation-time approximation.", "Our own correction for the longest sound waves, which phono3py's mesh samples poorly, gives 15% of the conductivity.", "The grains' walls are taken to scatter every phonon. The conductivity in grains includes 0.66 W/(m K) of tunnelling, which was calculated again with the walls' scattering added to the modes' widths.", "Tunnelling isn't calculated again for the mean values without four-phonon scattering and with one isotope of each element, but is held at 0.66 W/(m K).", "By the fitted force constants, the lowest optical mode at Γ is 62 cm⁻¹, with 99% of its kinetic energy on Tb; and the lowest mode of the waves that double the cell, at L, is 63 cm⁻¹, moving the atoms mostly across the wavevector, with 100% of its kinetic energy on Tb. A mode can be low because its atoms are heavy, so these shares needn't show which atom is held most loosely.", "At 600 K its phonons are strongly damped. Heat then also shifts their frequencies, which is left out, and can change the value by a third or more.", "A separate calculation of its harmonic spectrum, by frozen waves, found no imaginary mode at its own wavevectors."]}, "run_times": {"this_property": ["Drawing of randomly displaced supercells: 1 s on 4 vCPUs (AMD EPYC).", "Our DFT code, r²SCAN single point, 24 runs: from 9 s (110 atoms, 2 k-points) to 29 s (110 atoms, 2×2×2 k-mesh) on 16 vCPUs (AMD EPYC), summing to 6.0 min.", "Our DFT code, r²SCAN single point, 12 runs: from 20 s (88 atoms, 2 k-points) to 23 s (66 atoms, 4 k-points) on 4 vCPUs (AMD EPYC), summing to 4.3 min.", "Our DFT code, r²SCAN DFPT permittivity and Born charges with their ground state (22 atoms, 3×3×3 k-mesh, 4×4×4 k-mesh for the field's response in a reduced basis): 2.0 min on 16 vCPUs (AMD EPYC).", "phono3py and FourPhonon, phonon Boltzmann transport with three-phonon scattering and randomly sampled four-phonon processes, after a fit of force constants to given forces (22 atoms, 343 three-phonon q-points): 65 s on 16 vCPUs (AMD EPYC).", "Together these used 2.7 vCPU-hours."]}}